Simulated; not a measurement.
{"formula": "Sr2NiIrO6", "space_group": "P2_1/c", "property": "altermagnetism and spin splitting", "method": {"name": "r²SCAN+U (U = 2.4 eV on Ni)", "program": "dft", "known_error": "Its classing of a given order agreed with a second analysis for all 137 antiferromagnets in our tests, so it is as sure as the calculated order and structure."}, "notes": ["These values belong to the calculated collinear order, which may well not be the real one, and another order would have others.", "The values leave out spin–orbit coupling.", "The remaining notes are on the crystal's structure and ground state.", "With spin–orbit coupling a gap in r²SCAN+U is usually too narrow, so it needn't be nearer the real one than the gap without.", "The magnetic orders were compared without spin–orbit coupling, which is strong on Ir, and can change which is lowest.", "r²SCAN+U can choose the wrong magnetic order, or give one to a crystal that really has none."], "caution": "The crystal's structure or ground state is in some doubt; see the notes after the results.", "values": {"is_altermagnet": false, "largest_spin_moment_within_a_sphere_μB": 1.71, "best_other_order_less_best_altermagnet_meV_per_magnetic_atom": -6.4}, "structure": {"cell": {"a": 5.58, "b": 5.548, "c": 9.641, "beta": 125.27}, "sites": [["Sr", "4e", 0.2525, 0.019, 0.7497], ["Ni", "2a", 0, 0, 0], ["Ir", "2d", 0.5, 0, 0.5], ["O", "4e", 0.2084, 0.0036, 0.2575], ["O", "4e", 0.2591, 0.7177, 0.0263], ["O", "4e", 0.3098, 0.2307, 0.0257]], "relaxed_in": "r²SCAN+U (U = 2.4 eV on Ni)", "starting_structure": "a calculated one from the Alexandria database"}, "ground_state": {"method": "r²SCAN+U", "program": "dft", "energy_above_hull_meV_per_atom": 0, "magnetic_order": "antiferromagnetic"}, "notes_on_the_results": {"notes": ["In the calculated order, spins are opposed in 1/3 of the Ir–Ni pairs at 3.93 Å and in half of the Ir–Ir pairs at 5.56 Å. The real crystal's pattern can be another.", "It isn't an altermagnet, since a translation takes one spin's atoms to the other's, which makes the two spins' bands the same at every k-point. Of the orders that were searched, the best altermagnet lies 6.4 meV per Ni or Ir atom higher. That compares the best order of each sort on the structure and k-points of the search's rougher runs, and so leaves out what each gains by relaxing.", "The remaining notes are on the crystal's structure and ground state.", "In its magnetic order, a distortion shifts atoms by up to 0.02 Å, which is averaged out in the structure that is given.", "The ground state's band edges weren't searched for again with spin–orbit coupling, so its gap with that may be too wide.", "The crystal has moments on Ir, which has no U, and in our tests on such compounds the gap in r²SCAN+U was typically a third of HSE06's."]}}